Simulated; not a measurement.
{"formula": "LaPd10Pt2", "space_group": "Fmmm", "property": "relaxed structure and formation energy", "method": {"name": "r²SCAN", "program": "dft", "known_error": "On alloys and other crystals with few anions or none in our tests, it missed measured formation enthalpies by 0.05 eV per atom and volumes by 1.5% on average. Its competing phases and elements may have used any of our builds. Put on one zero, their energies agreed within 0.13 meV per atom in nine of ten, but about one magnetic run in fifty ended in another state."}, "notes": ["A learned potential took the relaxation's first steps, and DFT finished it. No distortion of lower symmetry was looked for, except any that an order of spins or orbitals brings, so the crystal may be unstable against one.", "The values with spin–orbit coupling rest on a further run, with no atom moved. All the others leave it out.", "The hull is built from a list of measured and predicted phases of these elements, in the same method. Most of those were relaxed by a learned potential and then loosely by DFT, which in a few left the potential's cell as it was.", "In our tests the cohesive energies of 22 transition metals missed by 0.4 eV per atom on average, and a compound carries its elements' errors in proportion.", "The states at the Fermi level are averaged over about 0.1 eV.", "A label such as Pd1 counts that element's sites, in the structure's order.", "The formation energy is relative to double hcp La, fcc Pd (ferromagnetic in r²SCAN, unlike the real metal; the moments lower that metal by about 10 meV per Pd atom) and fcc Pt.", "Our list of phases has no other structure of this formula, so none was compared."], "structure": {"cell": {"a": 5.268, "b": 12.817, "c": 12.846}, "sites": [["La", "4a", 0, 0, 0], ["Pd", "8e", 0.25, 0.25, 0], ["Pd", "16m", 0, 0.1106, 0.3897], ["Pd", "16m", 0, 0.175, 0.1748], ["Pt", "8d", 0.25, 0, 0.25]], "relaxed_in": "r²SCAN", "before_relaxation": {"source": "a calculated one from the Alexandria database", "space_group": "Fmmm", "cell": {"a": 5.315, "b": 12.938, "c": 12.954}, "sites": [["La", "4a", 0, 0, 0], ["Pd", "8e", 0.25, 0.25, 0], ["Pd", "16m", 0, 0.1102, 0.3902], ["Pd", "16m", 0, 0.1745, 0.1749], ["Pt", "8d", 0.25, 0, 0.25]]}}, "values": {"formation_energy_eV_per_atom": -0.292, "energy_above_hull_meV_per_atom": 38, "cohesive_energy_eV_per_atom": 4.62, "band_gap_eV": 0.0, "states_at_fermi_level_per_eV_per_atom": 1.13, "unenhanced_sommerfeld_coefficient_mJ_per_K2_per_mol_of_atoms": 2.66, "density_g_per_cm3": 12.2, "volume_Å3_per_atom": 16.68, "magnetic_order": "none", "formation_energy_with_spin_orbit_eV_per_atom": -0.293, "band_gap_with_spin_orbit_eV": 0.0, "states_at_fermi_level_with_spin_orbit_per_eV_per_atom": 1.08, "dimensions_of_bonding": 3, "is_polar": false, "nearest_neighbours_Å": {"Pd–Pd": 2.63, "Pt–Pt": 2.63, "La–Pd": 3.17}, "neighbours": {"La": "16 Pd (4 at 3.17, 8 at 3.31 and 4 at 3.46 Å) and 4 Pt at 3.47 Å", "Pd1": "10 Pd (6 at 2.63 and 4 at 2.77 Å) and 2 La at 3.46 Å [icosahedron]", "Pd2": "8 Pd at 2.63 to 2.88 Å, 2 Pt at 2.64 Å and 2 La at 3.31 Å [distorted icosahedron]", "Pd3": "11 Pd (7 at 2.73 to 2.88 and 4 at 3.26 to 3.27 Å), 2 Pt at 2.77 Å and 1 La at 3.17 Å", "Pt": "2 Pt at 2.63 Å, 8 Pd (4 at 2.64 and 4 at 2.77 Å) and 2 La at 3.47 Å [icosahedron]"}, "lowest_mixture_of_other_formulas": [{"formula": "Pd", "share_of_atoms": 0.538}, {"formula": "LaPd4Pt", "space_group": "Cmmm", "share_of_atoms": 0.231, "formation_energy_eV_per_atom": -0.656, "structure_is_by_analogy": true}, {"formula": "LaPd2Pt3", "space_group": "P6/mmm", "share_of_atoms": 0.231, "formation_energy_eV_per_atom": -0.776, "structure_is_from": "OQMD"}], "energy_above_that_mixture_meV_per_atom": 38}, "notes_on_the_results": {"notes": ["The relaxed crystal is itself among the listed phases, one from Alexandria.", "No lower state came from starting with parallel or opposed spins."]}, "run_times": {"relaxation_and_ground_state": ["The learned potential PET-MAD, first guess at the structure, which DFT may not use (13 atoms): 22 s on 4 vCPUs (Intel Xeon).", "r²SCAN single point, 14 runs (13 atoms): from 11 s (160 k-points, light settings) to 42 s (160 k-points, spin-polarised, light settings) on 4 vCPUs (Intel Xeon), summing to 8.1 min.", "r²SCAN single point, 7 runs: from 10 s (13 atoms, 160 k-points, spin-polarised, light settings) to 1.8 min (26 atoms, 96 k-points, spin-polarised, light settings) on 16 vCPUs (Intel Xeon), summing to 4.3 min.", "r²SCAN relaxation (13 atoms, 160 k-points, 4 steps): 10 s on 16 vCPUs (Intel Xeon).", "r²SCAN single point with band energies (13 atoms, 256 k-points, bands at 224 k-points): 24 s on 16 vCPUs (Intel Xeon).", "r²SCAN single point with density of states (13 atoms, 162 k-points, 1,296-point k-mesh for the density of states): 25 s on 16 vCPUs (Intel Xeon).", "r²SCAN+SOC single point with density of states (13 atoms, 162 k-points, 1,296-point k-mesh for the density of states): 81 s on 16 vCPUs (Intel Xeon).", "Together these used 2.3 vCPU-hours."]}}